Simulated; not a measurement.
{"formula": "CaTe2F10", "space_group": "C2/c", "property": "Seebeck coefficient against doping and temperature", "of": {"carriers": "electrons"}, "method": {"name": "Boltzmann equation at a constant relaxation time, on HSE06's bands with spin–orbit coupling, as our own script fitted them to its levels and r²SCAN's", "program": "The DFT code and BoltzTraP2 26.3.1", "known_error": "In our only tests with gaps over 1 eV in r²SCAN, on three oxides and TiCoSb, whose gaps reach 2.2 eV, it fell short of all 14 measured coefficients, typically by a third."}, "notes": ["BoltzTraP2 interpolated the bands from 162 k-points that symmetry leaves distinct, and misses further points near the edges by about 2 meV.", "Each mass is that of one parabolic band with as many electrons and the same conductivity or Seebeck coefficient.", "The values without an axis are for grains of all orientations side by side. In so low a symmetry the axes are the conductivity's principal ones, which are found anew at each doping and temperature.", "While one sign of carrier conducts, the coefficient depends on how the relaxation time changes with energy, and not on its length. The second set of values has scattering in proportion to the density of states, which in doped crystals missed measurements by more, nearly always falling short, and sometimes had the wrong sign.", "The highest power factor is sought among the dopings of 10¹⁷ to 10²¹ per cm³ that give the coefficient the carriers' own sign, and leave the Fermi level within 0.5 eV of the gap.", "Doping only moves the Fermi level in the static crystal's bands, which is crude at 10²¹ per cm³. Phonon drag and polarons are left out, and whether the crystal can be so doped or so heated isn't calculated.", "The remaining notes are on the crystal's structure and ground state.", "The gap of a halide in r²SCAN+rVV10 is typically 25 to 35% too narrow, by our tests."], "caution": "The crystal's structure or ground state is in some doubt; see the notes after the results.", "values": {"net_doping_per_cm3": [1e+18, 1e+19, 1e+20, 1e+21], "seebeck_coefficient_microvolt_per_K": {"300 K": [-621, -424, -232, -75], "600 K": [-710, -512, -315, -130], "900 K": [-754, -556, -358, -164]}, "seebeck_coefficient_with_scattering_by_density_of_states_microvolt_per_K": {"300 K": [-557, -359, -164, -6], "600 K": [-647, -449, -252, -70], "900 K": [-702, -504, -306, -117]}, "seebeck_coefficient_by_axis_microvolt_per_K": {"best conducting": {"300 K": [-614, -416, -224, -70], "600 K": [-706, -508, -311, -129], "900 K": [-752, -553, -355, -162]}, "second": {"300 K": [-617, -419, -227, -68], "600 K": [-704, -506, -309, -123], "900 K": [-750, -552, -354, -161]}, "third": {"300 K": [-662, -464, -272, -99], "600 K": [-736, -538, -340, -143], "900 K": [-770, -572, -373, -176]}}, "conductivity_over_relaxation_time_1e18_per_ohm_m_s": {"300 K": [0.014, 0.14, 1.3, 8.4], "600 K": [0.008, 0.08, 0.77, 5.8], "900 K": [0.0053, 0.053, 0.52, 4.3]}, "conductivity_over_relaxation_time_by_axis_1e18_per_ohm_m_s": {"best conducting": {"300 K": [0.019, 0.19, 1.8, 11], "600 K": [0.011, 0.11, 1.0, 7.6], "900 K": [0.007, 0.07, 0.68, 5.6]}, "second": {"300 K": [0.017, 0.17, 1.6, 9.6], "600 K": [0.0092, 0.092, 0.89, 6.5], "900 K": [0.006, 0.06, 0.59, 4.8]}, "third": {"300 K": [0.0053, 0.053, 0.53, 4.7], "600 K": [0.0041, 0.041, 0.4, 3.4], "900 K": [0.003, 0.03, 0.29, 2.6]}}, "fermi_level_above_the_conduction_band_bottom_eV": {"300 K": [-0.13, -0.07, 0.0, 0.09], "600 K": [-0.32, -0.21, -0.08, 0.06], "900 K": [-0.54, -0.37, -0.19, 0.01]}, "conductivity_mass_in_electron_masses": {"300 K": [2.0, 2.1, 2.2, 3.4], "600 K": [3.5, 3.5, 3.7, 4.8], "900 K": [5.3, 5.3, 5.4, 6.5]}, "seebeck_mass_in_electron_masses": {"300 K": [2.7, 2.7, 2.7, 2.6], "600 K": [2.7, 2.7, 2.7, 2.5], "900 K": [2.5, 2.5, 2.5, 2.3]}, "highest_power_factor_over_relaxation_time_1e10_W_per_m_K2_s": {"300 K": 8.0, "600 K": 11, "900 K": 12}, "doping_at_that_power_factor_per_cm3": {"300 K": 3e+20, "600 K": 5e+20, "900 K": 7e+20}, "seebeck_coefficient_at_that_power_factor_microvolt_per_K": {"300 K": -162, "600 K": -186, "900 K": -193}, "gap_of_these_bands_eV": 6.67}, "structure": {"cell": {"a": 17.511, "b": 4.269, "c": 10.123, "beta": 111.02}, "sites": [["Ca", "4e", 0, 0.1287, 0.25], ["Te", "8f", 0.1538, 0.4985, 0.549], ["F", "8f", 0.0612, 0.227, 0.511], ["F", "8f", 0.0658, 0.3386, 0.8614], ["F", "8f", 0.0939, 0.3029, 0.1593], ["F", "8f", 0.1733, 0.167, 0.429], ["F", "8f", 0.1978, 0.2177, 0.706]], "relaxed_in": "r²SCAN+rVV10", "starting_structure": "a calculated one from the Open Quantum Materials Database"}, "ground_state": {"method": "r²SCAN+rVV10", "program": "dft", "energy_above_hull_meV_per_atom": 9, "magnetic_order": "none"}, "notes_on_the_results": {"notes": ["The bands are r²SCAN's, corrected by a fit to HSE06's own levels at 36 k-points. Near the edges the fit misses a point that is left out of it by about 2 meV, on average.", "The bands have a gap of 6.67 eV, against a gap of 5.74 eV in r²SCAN with spin–orbit coupling.", "Within 0.3 eV of their bottom, the conduction bands have minima at Γ (one valley), at a point near k = (1, 0.27, 0) (2 valleys, 0.06 eV higher), at Γ (one valley, 0.19 eV higher) and at the zone-boundary point k = (0.5, 0.5, 0) (2 valleys, 0.27 eV higher). Here k is in the reciprocal axes of the conventional cell. Valleys with a barrier of under 15 meV between them count as one.", "The remaining notes are on the crystal's structure and ground state.", "The crystal's relaxation moved far from the starting structure."]}, "run_times": {"this_property": ["r²SCAN single point (26 atoms, 36 k-points): 12 s on 4 vCPUs (AMD EPYC).", "r²SCAN single point (26 atoms, 108 k-points): 12 s on 16 vCPUs (AMD EPYC).", "r²SCAN single point with band energies, 3 runs (26 atoms, 36 k-points): from 6 s (bands at 15 k-points) to 14 s (bands at 65 k-points) on 16 vCPUs (AMD EPYC), summing to 29 s.", "r²SCAN+SOC single point with band energies, 6 runs (26 atoms, 36 k-points): from 25 s (bands at 6 k-points) to 81 s (bands at 61 k-points) on 16 vCPUs (Intel Xeon), summing to 5.5 min.", "Gaussian-process model of a hybrid's correction to the bands, 3 runs: 1 s each on 4 vCPUs (Intel Xeon), summing to 3 s.", "HSE06+SOC single point with band energies, 5 runs (26 atoms, 15 k-points, bands at 6 k-points, light settings): 1.9 to 2.9 min each on 32 vCPUs (Intel Xeon), summing to 11 min.", "BoltzTraP2, band interpolation and Boltzmann transport (26 atoms, 10 bands, 162 irreducible k-points): 4 s on 4 vCPUs (Intel Xeon).", "BoltzTraP2, band interpolation and search for valleys (26 atoms, 10 bands, 162 irreducible k-points): 2 s on 4 vCPUs (Intel Xeon).", "Together these used 7.5 vCPU-hours."]}}